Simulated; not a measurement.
{"material": "amorphous Be₀.₆Zr₀.₄O₁.₄ on GaN", "family": "amorphous insulators on GaN and silicon carbide", "design": {"channel": "GaN", "host": "Be", "guest": "Zr", "share": 0.4, "nitrogen": 0}, "what": "one periodic stack of amorphous Be₀.₆Zr₀.₄O₁.₄ and GaN(0001), with two interfaces", "formula": "Be32Ga120Zr21H18N120O83", "method": "Quenched from the melt with the learned potential PET-MAD, and partly relaxed in r²SCAN with the channel's inner planes held. The barriers use this stack's line-up, HSE06 edges for the channel, and dielectric-dependent PBE0 edges for the vibrating glass. The channel is two mirrored halves, whose backs are capped with hydrogen and face each other across a gap.", "check_against_measurements": {"summary": "Barriers for holes were compared with 18 photoemission values from three groups, mostly of simple oxides on GaN. A change of insulator within one group's values was 0.63 eV off, against 1.03 eV for predicting no change, but among the metal oxides alone it was hardly better than predicting no change. Barriers for electrons failed the same check (1.6 eV off, no better than no change), and oxynitrides, the interface's own dipole and the other properties are unchecked.", "properties": {"barrier for holes": {"bar": "missed, with an error in a change of 0.63 eV, where 0.5 was allowed and predicting no change gives 1.03", "least_change_taken_as_resolved": "0.65 eV"}}, "failed": {"barrier for electrons": "an error in a change of 1.63 eV, against a bar of 0.50 and 1.60 for predicting no change"}}, "known_limit": "Against 12 measured cases on GaN and SiC, ten of this method's conduction edges were within about 0.8 eV, as often high as low. MgO's was about 3 eV too low, and that of an oxide of Al and Ti 1.5 eV too high. So a change in the barrier for electrons between insulators was no better than predicting none.", "caveats": ["By our own rule, a cell is partly crystallised if its cations' strongest Bragg peak is over half a perfect crystal's. Glassy ones have 0.15 to 0.4 of it, and some lie between.", "The hybrid's gaps of these glasses can miss those of real films by about 2 eV either way. Silica's is 9.9 eV against a measured 8.9 (Afanas'ev and Stesmans, 2000), and MgO's barriers on GaN are 2.3 eV for holes and 0.1 for electrons, against a measured 1.2 and 2.8 (Supardan and colleagues, 2019)."], "quench_ps": 14.1, "partly_crystallised": false, "strongest_bragg_peak_of_the_cations": 0.169, "barriers_ev": {"electrons": 1.761, "holes": 1.532}, "r2scan_gap_at_one_k_point_ev": 2.428, "largest_force_left_ev_angstrom": 0.125, "structure_from_learned_potential": {"lattice_angstrom": [[9.567, 5.524, 0.0], [-9.567, 5.524, 0.0], [0.0, 0.0, 44.703]], "sites_fractional": [["Ga", 0.0059, 0.5011, 0.6273], ["Ga", 0.1722, 0.8335, 0.6267], ["Ga", 0.0098, 0.002, 0.6273], ["Ga", 0.172, 0.3348, 0.6298], ["Ga", 0.338, 0.6709, 0.6266], ["Ga", 0.336, 0.168, 0.6248], ["Ga", 0.5003, 0.5015, 0.6286], ["Ga", 0.6678, 0.8319, 0.63], ["Ga", 0.5026, 0.0031, 0.6277], ["Ga", 0.6686, 0.336, 0.6279], ["Ga", 0.8438, 0.677, 0.6257], ["Ga", 0.8386, 0.1699, 0.6293], ["N", 0.1698, 0.6656, 0.6121], ["N", 0.3367, 0.0011, 0.6123], ["N", 0.1706, 0.172, 0.6123], ["N", 0.3347, 0.5014, 0.6137], ["N", 0.5072, 0.8394, 0.6132], ["N", 0.5046, 0.3382, 0.6133], ["N", 0.6696, 0.667, 0.6138], ["N", 0.8369, 0.9996, 0.6158], ["N", 0.67, 0.1692, 0.6141], ["N", 0.8368, 0.5025, 0.6142], ["N", 0.01, 0.838, 0.6114], ["N", 0.0059, 0.334, 0.6139], ["Ga", 0.167, 0.6663, 0.5691], ["Ga", 0.3337, 0.9997, 0.5691], ["Ga", 0.1667, 0.1678, 0.5694], ["Ga", 0.3329, 0.4995, 0.5701], ["Ga", 0.5015, 0.8345, 0.5698], ["Ga", 0.5011, 0.3348, 0.5696], ["Ga", 0.6665, 0.6667, 0.57], ["Ga", 0.8334, 0.9996, 0.5708], ["Ga", 0.6672, 0.1667, 0.5701], ["Ga", 0.8338, 0.5001, 0.5699], ["Ga", 0.0018, 0.8343, 0.5687], ["Ga", 0.0013, 0.3332, 0.5702], ["N", 0.0, 0.5, 0.5552], ["N", 0.1667, 0.8333, 0.5552], ["N", 0.0, 0.0, 0.5552], ["N", 0.1667, 0.3333, 0.5552], ["N", 0.3333, 0.6667, 0.5552], ["N", 0.3333, 0.1667, 0.5552], ["N", 0.5, 0.5, 0.5552], ["N", 0.6667, 0.8333, 0.5552], ["N", 0.5, 0.0, 0.5552], ["N", 0.6667, 0.3333, 0.5552], ["N", 0.8333, 0.6667, 0.5552], ["N", 0.8333, 0.1667, 0.5552], ["Ga", 0.0, 0.5, 0.5114], ["Ga", 0.1667, 0.8333, 0.5114], ["Ga", 0.0, 0.0, 0.5114], ["Ga", 0.1667, 0.3333, 0.5114], ["Ga", 0.3333, 0.6667, 0.5114], ["Ga", 0.3333, 0.1667, 0.5114], ["Ga", 0.5, 0.5, 0.5114], ["Ga", 0.6667, 0.8333, 0.5114], ["Ga", 0.5, 0.0, 0.5114], ["Ga", 0.6667, 0.3333, 0.5114], ["Ga", 0.8333, 0.6667, 0.5114], ["Ga", 0.8333, 0.1667, 0.5114], ["N", 0.1667, 0.6667, 0.4971], ["N", 0.3333, 1.0, 0.4971], ["N", 0.1667, 0.1667, 0.4971], ["N", 0.3333, 0.5, 0.4971], ["N", 0.5, 0.8333, 0.4971], ["N", 0.5, 0.3333, 0.4971], ["N", 0.6667, 0.6667, 0.4971], ["N", 0.8333, 1.0, 0.4971], ["N", 0.6667, 0.1667, 0.4971], ["N", 0.8333, 0.5, 0.4971], ["N", 0.0, 0.8333, 0.4971], ["N", 1.0, 0.3333, 0.4971], ["Ga", 0.1667, 0.6667, 0.4533], ["Ga", 0.3333, 1.0, 0.4533], ["Ga", 0.1667, 0.1667, 0.4533], ["Ga", 0.3333, 0.5, 0.4533], ["Ga", 0.5, 0.8333, 0.4533], ["Ga", 0.5, 0.3333, 0.4533], ["Ga", 0.6667, 0.6667, 0.4533], ["Ga", 0.8333, 1.0, 0.4533], ["Ga", 0.6667, 0.1667, 0.4533], ["Ga", 0.8333, 0.5, 0.4533], ["Ga", 0.0, 0.8333, 0.4533], ["Ga", 1.0, 0.3333, 0.4533], ["N", 0.0, 0.5, 0.439], ["N", 0.1667, 0.8333, 0.439], ["N", 0.0, 0.0, 0.439], ["N", 0.1667, 0.3333, 0.439], ["N", 0.3333, 0.6667, 0.439], ["N", 0.3333, 0.1667, 0.439], ["N", 0.5, 0.5, 0.439], ["N", 0.6667, 0.8333, 0.439], ["N", 0.5, 0.0, 0.439], ["N", 0.6667, 0.3333, 0.439], ["N", 0.8333, 0.6667, 0.439], ["N", 0.8333, 0.1667, 0.439], ["Ga", 0.0, 0.5, 0.3953], ["Ga", 0.1667, 0.8333, 0.3953], ["Ga", 0.0, 0.0, 0.3953], ["Ga", 0.1667, 0.3333, 0.3953], ["Ga", 0.3333, 0.6667, 0.3953], ["Ga", 0.3333, 0.1667, 0.3953], ["Ga", 0.5, 0.5, 0.3953], ["Ga", 0.6667, 0.8333, 0.3953], ["Ga", 0.5, 0.0, 0.3953], ["Ga", 0.6667, 0.3333, 0.3953], ["Ga", 0.8333, 0.6667, 0.3953], ["Ga", 0.8333, 0.1667, 0.3953], ["N", 0.1667, 0.6667, 0.3809], ["N", 0.3333, 1.0, 0.3809], ["N", 0.1667, 0.1667, 0.3809], ["N", 0.3333, 0.5, 0.3809], ["N", 0.5, 0.8333, 0.3809], ["N", 0.5, 0.3333, 0.3809], ["N", 0.6667, 0.6667, 0.3809], ["N", 0.8333, 1.0, 0.3809], ["N", 0.6667, 0.1667, 0.3809], ["N", 0.8333, 0.5, 0.3809], ["N", 0.0, 0.8333, 0.3809], ["N", 1.0, 0.3333, 0.3809], ["H", 0.3333, 1.0, 0.3581], ["H", 0.1667, 0.1667, 0.3581], ["H", 0.3333, 0.5, 0.3581], ["H", 0.5, 0.8333, 0.3581], ["H", 0.6667, 0.6667, 0.3581], ["H", 0.6667, 0.1667, 0.3581], ["H", 0.8333, 0.5, 0.3581], ["H", 0.0, 0.8333, 0.3581], ["H", 1.0, 0.3333, 0.3581], ["Ga", 0.9968, 0.4972, 0.9996], ["Ga", 0.1622, 0.8302, 0.9992], ["Ga", 0.9939, 0.9966, 0.0027], ["Ga", 0.1633, 0.3315, 0.0006], ["Ga", 0.3336, 0.6595, 0.0001], ["Ga", 0.3294, 0.1614, 0.0007], ["Ga", 0.4974, 0.4973, 0.002], ["Ga", 0.6626, 0.836, 0.9978], ["Ga", 0.4912, 0.9892, 0.9998], ["Ga", 0.6616, 0.3281, 0.9999], ["Ga", 0.8315, 0.6627, 0.0001], ["Ga", 0.835, 0.1687, 0.9999], ["N", 0.1659, 0.6641, 0.0128], ["N", 0.3282, 0.9935, 0.0148], ["N", 0.1643, 0.1653, 0.0146], ["N", 0.3303, 0.4944, 0.0157], ["N", 0.497, 0.829, 0.0148], ["N", 0.4963, 0.3288, 0.0149], ["N", 0.6665, 0.67, 0.0131], ["N", 0.8271, 0.9992, 0.0145], ["N", 0.6619, 0.1603, 0.0128], ["N", 0.8292, 0.494, 0.0144], ["N", 0.9965, 0.8287, 0.0149], ["N", 0.9973, 0.3332, 0.0151], ["Ga", 0.1668, 0.6666, 0.0573], ["Ga", 0.3327, 0.9987, 0.0581], ["Ga", 0.1671, 0.1673, 0.0582], ["Ga", 0.3328, 0.4994, 0.0586], ["Ga", 0.5002, 0.8329, 0.0579], ["Ga", 0.4997, 0.3325, 0.0583], ["Ga", 0.6673, 0.6683, 0.0575], ["Ga", 0.8316, 0.9997, 0.0581], ["Ga", 0.6661, 0.1656, 0.0573], ["Ga", 0.833, 0.499, 0.058], ["Ga", 1.0, 0.8324, 0.0583], ["Ga", 0.9997, 0.3334, 0.0582], ["N", 0.0, 0.5, 0.0724], ["N", 0.1667, 0.8333, 0.0724], ["N", 0.0, 0.0, 0.0724], ["N", 0.1667, 0.3333, 0.0724], ["N", 0.3333, 0.6667, 0.0724], ["N", 0.3333, 0.1667, 0.0724], ["N", 0.5, 0.5, 0.0724], ["N", 0.6667, 0.8333, 0.0724], ["N", 0.5, 0.0, 0.0724], ["N", 0.6667, 0.3333, 0.0724], ["N", 0.8333, 0.6667, 0.0724], ["N", 0.8333, 0.1667, 0.0724], ["Ga", 0.0, 0.5, 0.1162], ["Ga", 0.1667, 0.8333, 0.1162], ["Ga", 0.0, 0.0, 0.1162], ["Ga", 0.1667, 0.3333, 0.1162], ["Ga", 0.3333, 0.6667, 0.1162], ["Ga", 0.3333, 0.1667, 0.1162], ["Ga", 0.5, 0.5, 0.1162], ["Ga", 0.6667, 0.8333, 0.1162], ["Ga", 0.5, 0.0, 0.1162], ["Ga", 0.6667, 0.3333, 0.1162], ["Ga", 0.8333, 0.6667, 0.1162], ["Ga", 0.8333, 0.1667, 0.1162], ["N", 0.1667, 0.6667, 0.1305], ["N", 0.3333, 1.0, 0.1305], ["N", 0.1667, 0.1667, 0.1305], ["N", 0.3333, 0.5, 0.1305], ["N", 0.5, 0.8333, 0.1305], ["N", 0.5, 0.3333, 0.1305], ["N", 0.6667, 0.6667, 0.1305], ["N", 0.8333, 1.0, 0.1305], ["N", 0.6667, 0.1667, 0.1305], ["N", 0.8333, 0.5, 0.1305], ["N", 0.0, 0.8333, 0.1305], ["N", 1.0, 0.3333, 0.1305], ["Ga", 0.1667, 0.6667, 0.1743], ["Ga", 0.3333, 1.0, 0.1743], ["Ga", 0.1667, 0.1667, 0.1743], ["Ga", 0.3333, 0.5, 0.1743], ["Ga", 0.5, 0.8333, 0.1743], ["Ga", 0.5, 0.3333, 0.1743], ["Ga", 0.6667, 0.6667, 0.1743], ["Ga", 0.8333, 1.0, 0.1743], ["Ga", 0.6667, 0.1667, 0.1743], ["Ga", 0.8333, 0.5, 0.1743], ["Ga", 0.0, 0.8333, 0.1743], ["Ga", 1.0, 0.3333, 0.1743], ["N", 0.0, 0.5, 0.1886], ["N", 0.1667, 0.8333, 0.1886], ["N", 0.0, 0.0, 0.1886], ["N", 0.1667, 0.3333, 0.1886], ["N", 0.3333, 0.6667, 0.1886], ["N", 0.3333, 0.1667, 0.1886], ["N", 0.5, 0.5, 0.1886], ["N", 0.6667, 0.8333, 0.1886], ["N", 0.5, 0.0, 0.1886], ["N", 0.6667, 0.3333, 0.1886], ["N", 0.8333, 0.6667, 0.1886], ["N", 0.8333, 0.1667, 0.1886], ["Ga", 0.0, 0.5, 0.2324], ["Ga", 0.1667, 0.8333, 0.2324], ["Ga", 0.0, 0.0, 0.2324], ["Ga", 0.1667, 0.3333, 0.2324], ["Ga", 0.3333, 0.6667, 0.2324], ["Ga", 0.3333, 0.1667, 0.2324], ["Ga", 0.5, 0.5, 0.2324], ["Ga", 0.6667, 0.8333, 0.2324], ["Ga", 0.5, 0.0, 0.2324], ["Ga", 0.6667, 0.3333, 0.2324], ["Ga", 0.8333, 0.6667, 0.2324], ["Ga", 0.8333, 0.1667, 0.2324], ["N", 0.1667, 0.6667, 0.2467], ["N", 0.3333, 1.0, 0.2467], ["N", 0.1667, 0.1667, 0.2467], ["N", 0.3333, 0.5, 0.2467], ["N", 0.5, 0.8333, 0.2467], ["N", 0.5, 0.3333, 0.2467], ["N", 0.6667, 0.6667, 0.2467], ["N", 0.8333, 1.0, 0.2467], ["N", 0.6667, 0.1667, 0.2467], ["N", 0.8333, 0.5, 0.2467], ["N", 0.0, 0.8333, 0.2467], ["N", 1.0, 0.3333, 0.2467], ["H", 0.3333, 1.0, 0.2695], ["H", 0.1667, 0.1667, 0.2695], ["H", 0.3333, 0.5, 0.2695], ["H", 0.5, 0.8333, 0.2695], ["H", 0.6667, 0.6667, 0.2695], ["H", 0.6667, 0.1667, 0.2695], ["H", 0.8333, 0.5, 0.2695], ["H", 0.0, 0.8333, 0.2695], ["H", 1.0, 0.3333, 0.2695], ["O", 0.1442, 0.5598, 0.8037], ["Be", 0.0294, 0.7768, 0.7454], ["O", 0.8448, 0.2041, 0.6693], ["Be", 0.4142, 0.869, 0.8337], ["O", 0.0558, 0.4159, 0.8586], ["O", 0.0757, 0.8389, 0.7132], ["O", 0.3696, 0.7006, 0.6671], ["Be", 0.7277, 0.5623, 0.8209], ["Be", 0.0759, 0.4066, 0.8242], ["Be", 0.7623, 0.4236, 0.783], ["O", 0.1374, 0.3144, 0.7516], ["Zr", 0.0027, 0.6499, 0.931], ["O", 0.7196, 0.6446, 0.8475], ["Be", 0.7937, 0.5892, 0.7342], ["O", 0.1841, 0.5255, 0.7175], ["Be", 0.5486, 0.7279, 0.8984], ["Be", 0.6921, 0.9406, 0.7668], ["Zr", 0.7083, 0.1568, 0.8132], ["Zr", 0.2053, 0.9289, 0.8691], ["O", 0.8757, 0.7227, 0.7536], ["O", 0.9057, 0.3524, 0.7371], ["Be", 0.989, 0.8817, 0.6884], ["O", 0.6484, 0.2682, 0.7891], ["O", 0.1756, 0.3343, 0.8136], ["Be", 0.0988, 0.4886, 0.8892], ["Be", 0.1468, 0.1559, 0.8404], ["Zr", 0.0639, 0.7001, 0.8008], ["O", 0.4381, 0.6605, 0.8182], ["Zr", 0.3912, 0.4606, 0.8158], ["O", 0.316, 0.119, 0.9604], ["Zr", 0.1006, 0.6664, 0.699], ["O", 0.4711, 0.998, 0.6697], ["O", 0.0767, 0.6503, 0.7526], ["O", 0.3746, 0.057, 0.7333], ["Be", 0.9623, 0.901, 0.8241], ["O", 0.1514, 0.3632, 0.9609], ["Zr", 0.1229, 0.0029, 0.9358], ["O", 0.4617, 0.957, 0.9581], ["O", 0.9775, 0.9908, 0.9624], ["O", 0.5804, 0.4655, 0.8057], ["O", 0.3402, 0.1733, 0.666], ["Zr", 0.2695, 0.3809, 0.7131], ["Zr", 0.1964, 0.0648, 0.7498], ["Be", 0.334, 0.66, 0.7257], ["Zr", 0.0744, 0.4571, 0.7587], ["O", 0.8478, 0.1343, 0.884], ["Zr", 0.7847, 0.0385, 0.9295], ["Be", 0.4836, 0.6654, 0.68], ["O", 0.628, 0.3128, 0.9586], ["Be", 0.3601, 0.836, 0.6785], ["O", 0.1858, 0.3066, 0.6714], ["O", 0.0666, 0.0587, 0.8132], ["O", 0.4681, 0.3624, 0.717], ["O", 0.5713, 0.9472, 0.8278], ["O", 0.4463, 0.7735, 0.9104], ["Be", 0.7899, 0.7714, 0.7715], ["O", 0.6377, 0.7874, 0.6705], ["O", 0.6417, 0.1044, 0.9121], ["O", 0.3146, 0.8189, 0.8043], ["O", 0.6492, 0.1803, 0.7167], ["O", 0.1536, 0.6418, 0.9013], ["Zr", 0.4789, 0.1618, 0.6939], ["Be", 0.1789, 0.3362, 0.9275], ["Be", 0.9285, 0.0462, 0.8762], ["O", 0.4758, 0.5141, 0.6698], ["Zr", 0.6764, 0.8247, 0.828], ["O", 0.2596, 0.1201, 0.8544], ["O", 0.996, 0.0266, 0.7544], ["O", 0.3162, 0.0484, 0.9059], ["O", 0.8696, 0.8981, 0.7046], ["O", 0.6479, 0.7768, 0.7658], ["O", 0.2038, 0.1702, 0.7129], ["O", 0.0474, 0.8416, 0.9005], ["O", 0.3803, 0.6601, 0.9606], ["O", 0.7156, 0.4578, 0.7531], ["Be", 0.4736, 0.8128, 0.9458], ["O", 0.3207, 0.2081, 0.7778], ["O", 0.8721, 0.1996, 0.9579], ["Be", 0.8136, 0.6149, 0.6878], ["O", 0.3592, 0.6862, 0.7623], ["O", 0.0689, 0.0087, 0.6659], ["O", 0.6493, 0.8781, 0.9563], ["O", 0.8265, 0.6259, 0.9595], ["O", 0.6279, 0.6526, 0.9121], ["Be", 0.672, 0.0853, 0.7374], ["Zr", 0.8289, 0.3351, 0.6952], ["Zr", 0.3584, 0.8849, 0.7578], ["O", 0.4503, 0.6215, 0.7167], ["Zr", 0.4896, 0.1326, 0.9341], ["O", 0.8888, 0.954, 0.9078], ["O", 0.8574, 0.5459, 0.8059], ["O", 0.0047, 0.5024, 0.6688], ["Zr", 0.3367, 0.2816, 0.8907], ["O", 0.7823, 0.0416, 0.7397], ["O", 0.7033, 0.217, 0.8525], ["Be", 0.7191, 0.1547, 0.8811], ["O", 0.8828, 0.9205, 0.8524], ["O", 0.9931, 0.4906, 0.957], ["O", 0.6564, 0.3306, 0.6706], ["Zr", 0.6477, 0.4959, 0.9337], ["O", 0.3309, 0.4447, 0.9156], ["O", 0.7888, 0.0205, 0.7984], ["Be", 0.0078, 0.2738, 0.8779], ["O", 0.6973, 0.619, 0.7061], ["Be", 0.3225, 0.6761, 0.7982], ["Be", 0.1893, 0.1529, 0.6775], ["Zr", 0.0053, 0.1622, 0.7872], ["O", 0.326, 0.7962, 0.7151], ["O", 0.8327, 0.8049, 0.8037], ["O", 0.8273, 0.5837, 0.9043], ["Zr", 0.5131, 0.36, 0.7645], ["O", 0.8802, 0.5554, 0.708], ["O", 0.0624, 0.8243, 0.8339], ["O", 0.33, 0.8433, 0.864], ["O", 0.2044, 0.8031, 0.6661], ["O", 0.0741, 0.1838, 0.8666], ["Be", 0.8858, 0.9973, 0.729], ["O", 0.4961, 0.4958, 0.9608], ["O", 0.0525, 0.3591, 0.9114], ["Zr", 0.8041, 0.7508, 0.885], ["O", 0.936, 0.3023, 0.8001], ["O", 0.52, 0.3183, 0.9085], ["O", 0.5657, 0.9875, 0.7631], ["Be", 0.3874, 0.5322, 0.9452], ["O", 0.1231, 0.8182, 0.9574], ["O", 0.1685, 0.1883, 0.9197], ["O", 0.4337, 0.4915, 0.7656], ["O", 0.887, 0.7286, 0.6656], ["O", 0.3962, 0.413, 0.8569], ["Be", 0.0108, 0.357, 0.9471], ["Be", 0.738, 0.7768, 0.6926], ["Be", 0.3154, 0.7492, 0.8933], ["O", 0.6387, 0.8073, 0.8716], ["Be", 0.5491, 0.4993, 0.698], ["Be", 0.4961, 0.6503, 0.7541], ["O", 0.1555, 0.8802, 0.7709]]}, "structure_after_r2scan": {"lattice_angstrom": [[9.567, 5.524, 0.0], [-9.567, 5.524, 0.0], [0.0, 0.0, 44.703]], "sites_fractional": [["Ga", 0.0039, 0.5013, 0.6274], ["Ga", 0.1705, 0.8333, 0.6267], ["Ga", 0.0074, 0.0013, 0.6269], ["Ga", 0.1691, 0.3342, 0.6285], ["Ga", 0.3357, 0.6706, 0.6266], ["Ga", 0.3344, 0.1682, 0.6249], ["Ga", 0.4973, 0.5017, 0.6296], ["Ga", 0.6659, 0.832, 0.6296], ["Ga", 0.5008, 0.0024, 0.6273], ["Ga", 0.6663, 0.3359, 0.628], ["Ga", 0.8392, 0.6761, 0.6258], ["Ga", 0.8366, 0.1701, 0.6295], ["N", 0.1681, 0.6656, 0.6121], ["N", 0.3349, 0.0011, 0.6124], ["N", 0.1691, 0.1709, 0.612], ["N", 0.3334, 0.5018, 0.6137], ["N", 0.5051, 0.8389, 0.6131], ["N", 0.5025, 0.339, 0.6136], ["N", 0.666, 0.6662, 0.6137], ["N", 0.8353, 0.0001, 0.6157], ["N", 0.6682, 0.1693, 0.6141], ["N", 0.8348, 0.5028, 0.6144], ["N", 0.0069, 0.8359, 0.6117], ["N", 0.0032, 0.3342, 0.6138], ["Ga", 0.1668, 0.6662, 0.5692], ["Ga", 0.3334, 0.9997, 0.5691], ["Ga", 0.1667, 0.1676, 0.5691], ["Ga", 0.333, 0.4997, 0.57], ["Ga", 0.5012, 0.8344, 0.5697], ["Ga", 0.5009, 0.3352, 0.5697], ["Ga", 0.6658, 0.6663, 0.57], ["Ga", 0.8331, 0.9998, 0.5708], ["Ga", 0.6669, 0.1668, 0.5701], ["Ga", 0.8335, 0.5002, 0.57], ["Ga", 0.0014, 0.834, 0.5688], ["Ga", 0.0009, 0.3333, 0.5701], ["N", 0.0, 0.5, 0.5552], ["N", 0.1667, 0.8333, 0.5552], ["N", 0.0, 0.0, 0.5552], ["N", 0.1667, 0.3333, 0.5552], ["N", 0.3333, 0.6667, 0.5552], ["N", 0.3333, 0.1667, 0.5552], ["N", 0.5, 0.5, 0.5552], ["N", 0.6667, 0.8333, 0.5552], ["N", 0.5, 0.0, 0.5552], ["N", 0.6667, 0.3333, 0.5552], ["N", 0.8333, 0.6667, 0.5552], ["N", 0.8333, 0.1667, 0.5552], ["Ga", 0.0, 0.5, 0.5114], ["Ga", 0.1667, 0.8333, 0.5114], ["Ga", 0.0, 0.0, 0.5114], ["Ga", 0.1667, 0.3333, 0.5114], ["Ga", 0.3333, 0.6667, 0.5114], ["Ga", 0.3333, 0.1667, 0.5114], ["Ga", 0.5, 0.5, 0.5114], ["Ga", 0.6667, 0.8333, 0.5114], ["Ga", 0.5, 0.0, 0.5114], ["Ga", 0.6667, 0.3333, 0.5114], ["Ga", 0.8333, 0.6667, 0.5114], ["Ga", 0.8333, 0.1667, 0.5114], ["N", 0.1667, 0.6667, 0.4971], ["N", 0.3333, 1.0, 0.4971], ["N", 0.1667, 0.1667, 0.4971], ["N", 0.3333, 0.5, 0.4971], ["N", 0.5, 0.8333, 0.4971], ["N", 0.5, 0.3333, 0.4971], ["N", 0.6667, 0.6667, 0.4971], ["N", 0.8333, 1.0, 0.4971], ["N", 0.6667, 0.1667, 0.4971], ["N", 0.8333, 0.5, 0.4971], ["N", 0.0, 0.8333, 0.4971], ["N", 1.0, 0.3333, 0.4971], ["Ga", 0.1667, 0.6667, 0.4533], ["Ga", 0.3333, 1.0, 0.4533], ["Ga", 0.1667, 0.1667, 0.4533], ["Ga", 0.3333, 0.5, 0.4533], ["Ga", 0.5, 0.8333, 0.4533], ["Ga", 0.5, 0.3333, 0.4533], ["Ga", 0.6667, 0.6667, 0.4533], ["Ga", 0.8333, 1.0, 0.4533], ["Ga", 0.6667, 0.1667, 0.4533], ["Ga", 0.8333, 0.5, 0.4533], ["Ga", 0.0, 0.8333, 0.4533], ["Ga", 1.0, 0.3333, 0.4533], ["N", 0.0, 0.5, 0.439], ["N", 0.1667, 0.8333, 0.439], ["N", 0.0, 0.0, 0.439], ["N", 0.1667, 0.3333, 0.439], ["N", 0.3333, 0.6667, 0.439], ["N", 0.3333, 0.1667, 0.439], ["N", 0.5, 0.5, 0.439], ["N", 0.6667, 0.8333, 0.439], ["N", 0.5, 0.0, 0.439], ["N", 0.6667, 0.3333, 0.439], ["N", 0.8333, 0.6667, 0.439], ["N", 0.8333, 0.1667, 0.439], ["Ga", 0.0, 0.5, 0.3953], ["Ga", 0.1667, 0.8333, 0.3953], ["Ga", 0.0, 0.0, 0.3953], ["Ga", 0.1667, 0.3333, 0.3953], ["Ga", 0.3333, 0.6667, 0.3953], ["Ga", 0.3333, 0.1667, 0.3953], ["Ga", 0.5, 0.5, 0.3953], ["Ga", 0.6667, 0.8333, 0.3953], ["Ga", 0.5, 0.0, 0.3953], ["Ga", 0.6667, 0.3333, 0.3953], ["Ga", 0.8333, 0.6667, 0.3953], ["Ga", 0.8333, 0.1667, 0.3953], ["N", 0.1667, 0.6667, 0.3809], ["N", 0.3333, 1.0, 0.3809], ["N", 0.1667, 0.1667, 0.3809], ["N", 0.3333, 0.5, 0.3809], ["N", 0.5, 0.8333, 0.3809], ["N", 0.5, 0.3333, 0.3809], ["N", 0.6667, 0.6667, 0.3809], ["N", 0.8333, 1.0, 0.3809], ["N", 0.6667, 0.1667, 0.3809], ["N", 0.8333, 0.5, 0.3809], ["N", 0.0, 0.8333, 0.3809], ["N", 1.0, 0.3333, 0.3809], ["H", 0.3333, 1.0, 0.3581], ["H", 0.1667, 0.1667, 0.3581], ["H", 0.3333, 0.5, 0.3581], ["H", 0.5, 0.8333, 0.3581], ["H", 0.6667, 0.6667, 0.3581], ["H", 0.6667, 0.1667, 0.3581], ["H", 0.8333, 0.5, 0.3581], ["H", 0.0, 0.8333, 0.3581], ["H", 1.0, 0.3333, 0.3581], ["Ga", 0.998, 0.4981, 0.9995], ["Ga", 0.1634, 0.8314, 0.9991], ["Ga", 0.9964, 0.9978, 0.0025], ["Ga", 0.165, 0.333, 0.0006], ["Ga", 0.3357, 0.6614, 0.0001], ["Ga", 0.3311, 0.1624, 0.0004], ["Ga", 0.4994, 0.4989, 0.0018], ["Ga", 0.6648, 0.8377, 0.9979], ["Ga", 0.4928, 0.9906, 0.9998], ["Ga", 0.6631, 0.3296, 0.9995], ["Ga", 0.8327, 0.6637, 1.0], ["Ga", 0.8369, 0.1701, 0.9999], ["N", 0.1674, 0.6652, 0.0127], ["N", 0.3295, 0.9945, 0.0147], ["N", 0.1663, 0.1666, 0.0145], ["N", 0.3324, 0.4961, 0.0156], ["N", 0.4992, 0.8306, 0.0149], ["N", 0.4979, 0.3302, 0.0147], ["N", 0.6683, 0.6714, 0.0131], ["N", 0.8298, 0.0008, 0.0144], ["N", 0.6637, 0.1618, 0.0127], ["N", 0.8306, 0.4951, 0.0143], ["N", 0.9977, 0.8294, 0.0149], ["N", 0.999, 0.3346, 0.0152], ["Ga", 0.167, 0.6667, 0.0573], ["Ga", 0.3327, 0.9989, 0.0581], ["Ga", 0.1673, 0.1675, 0.0581], ["Ga", 0.333, 0.4996, 0.0585], ["Ga", 0.5003, 0.8332, 0.058], ["Ga", 0.4997, 0.3327, 0.0581], ["Ga", 0.6675, 0.6685, 0.0574], ["Ga", 0.8319, 0.9999, 0.058], ["Ga", 0.6662, 0.1659, 0.0573], ["Ga", 0.833, 0.4991, 0.0579], ["Ga", 0.9999, 0.8323, 0.0582], ["Ga", 0.9998, 0.3337, 0.0583], ["N", 0.0, 0.5, 0.0724], ["N", 0.1667, 0.8333, 0.0724], ["N", 0.0, 0.0, 0.0724], ["N", 0.1667, 0.3333, 0.0724], ["N", 0.3333, 0.6667, 0.0724], ["N", 0.3333, 0.1667, 0.0724], ["N", 0.5, 0.5, 0.0724], ["N", 0.6667, 0.8333, 0.0724], ["N", 0.5, 0.0, 0.0724], ["N", 0.6667, 0.3333, 0.0724], ["N", 0.8333, 0.6667, 0.0724], ["N", 0.8333, 0.1667, 0.0724], ["Ga", 0.0, 0.5, 0.1162], ["Ga", 0.1667, 0.8333, 0.1162], ["Ga", 0.0, 0.0, 0.1162], ["Ga", 0.1667, 0.3333, 0.1162], ["Ga", 0.3333, 0.6667, 0.1162], ["Ga", 0.3333, 0.1667, 0.1162], ["Ga", 0.5, 0.5, 0.1162], ["Ga", 0.6667, 0.8333, 0.1162], ["Ga", 0.5, 0.0, 0.1162], ["Ga", 0.6667, 0.3333, 0.1162], ["Ga", 0.8333, 0.6667, 0.1162], ["Ga", 0.8333, 0.1667, 0.1162], ["N", 0.1667, 0.6667, 0.1305], ["N", 0.3333, 1.0, 0.1305], ["N", 0.1667, 0.1667, 0.1305], ["N", 0.3333, 0.5, 0.1305], ["N", 0.5, 0.8333, 0.1305], ["N", 0.5, 0.3333, 0.1305], ["N", 0.6667, 0.6667, 0.1305], ["N", 0.8333, 1.0, 0.1305], ["N", 0.6667, 0.1667, 0.1305], ["N", 0.8333, 0.5, 0.1305], ["N", 0.0, 0.8333, 0.1305], ["N", 1.0, 0.3333, 0.1305], ["Ga", 0.1667, 0.6667, 0.1743], ["Ga", 0.3333, 1.0, 0.1743], ["Ga", 0.1667, 0.1667, 0.1743], ["Ga", 0.3333, 0.5, 0.1743], ["Ga", 0.5, 0.8333, 0.1743], ["Ga", 0.5, 0.3333, 0.1743], ["Ga", 0.6667, 0.6667, 0.1743], ["Ga", 0.8333, 1.0, 0.1743], ["Ga", 0.6667, 0.1667, 0.1743], ["Ga", 0.8333, 0.5, 0.1743], ["Ga", 0.0, 0.8333, 0.1743], ["Ga", 1.0, 0.3333, 0.1743], ["N", 0.0, 0.5, 0.1886], ["N", 0.1667, 0.8333, 0.1886], ["N", 0.0, 0.0, 0.1886], ["N", 0.1667, 0.3333, 0.1886], ["N", 0.3333, 0.6667, 0.1886], ["N", 0.3333, 0.1667, 0.1886], ["N", 0.5, 0.5, 0.1886], ["N", 0.6667, 0.8333, 0.1886], ["N", 0.5, 0.0, 0.1886], ["N", 0.6667, 0.3333, 0.1886], ["N", 0.8333, 0.6667, 0.1886], ["N", 0.8333, 0.1667, 0.1886], ["Ga", 0.0, 0.5, 0.2324], ["Ga", 0.1667, 0.8333, 0.2324], ["Ga", 0.0, 0.0, 0.2324], ["Ga", 0.1667, 0.3333, 0.2324], ["Ga", 0.3333, 0.6667, 0.2324], ["Ga", 0.3333, 0.1667, 0.2324], ["Ga", 0.5, 0.5, 0.2324], ["Ga", 0.6667, 0.8333, 0.2324], ["Ga", 0.5, 0.0, 0.2324], ["Ga", 0.6667, 0.3333, 0.2324], ["Ga", 0.8333, 0.6667, 0.2324], ["Ga", 0.8333, 0.1667, 0.2324], ["N", 0.1667, 0.6667, 0.2467], ["N", 0.3333, 1.0, 0.2467], ["N", 0.1667, 0.1667, 0.2467], ["N", 0.3333, 0.5, 0.2467], ["N", 0.5, 0.8333, 0.2467], ["N", 0.5, 0.3333, 0.2467], ["N", 0.6667, 0.6667, 0.2467], ["N", 0.8333, 1.0, 0.2467], ["N", 0.6667, 0.1667, 0.2467], ["N", 0.8333, 0.5, 0.2467], ["N", 0.0, 0.8333, 0.2467], ["N", 1.0, 0.3333, 0.2467], ["H", 0.3333, 1.0, 0.2695], ["H", 0.1667, 0.1667, 0.2695], ["H", 0.3333, 0.5, 0.2695], ["H", 0.5, 0.8333, 0.2695], ["H", 0.6667, 0.6667, 0.2695], ["H", 0.6667, 0.1667, 0.2695], ["H", 0.8333, 0.5, 0.2695], ["H", 0.0, 0.8333, 0.2695], ["H", 1.0, 0.3333, 0.2695], ["O", 0.1241, 0.5695, 0.803], ["Be", 0.0264, 0.7779, 0.7441], ["O", 0.8407, 0.2043, 0.6694], ["Be", 0.4161, 0.8368, 0.8322], ["O", 0.0548, 0.4204, 0.8587], ["O", 0.0708, 0.841, 0.7124], ["O", 0.3675, 0.7029, 0.6672], ["Be", 0.7152, 0.5548, 0.8224], ["Be", 0.0662, 0.4162, 0.8236], ["Be", 0.749, 0.4196, 0.7835], ["O", 0.1327, 0.318, 0.7506], ["Zr", 0.0059, 0.652, 0.9311], ["O", 0.7243, 0.6558, 0.8469], ["Be", 0.7863, 0.5863, 0.7347], ["O", 0.1824, 0.5294, 0.7169], ["Be", 0.5589, 0.7356, 0.8982], ["Be", 0.6905, 0.945, 0.7675], ["Zr", 0.7012, 0.1548, 0.8128], ["Zr", 0.2149, 0.922, 0.869], ["O", 0.874, 0.7186, 0.7549], ["O", 0.903, 0.355, 0.737], ["Be", 0.9876, 0.8868, 0.6888], ["O", 0.6367, 0.2669, 0.7904], ["O", 0.175, 0.3616, 0.8108], ["Be", 0.1018, 0.4923, 0.8894], ["Be", 0.1502, 0.1455, 0.843], ["Zr", 0.0419, 0.7053, 0.7991], ["O", 0.4051, 0.6731, 0.8217], ["Zr", 0.3838, 0.4828, 0.817], ["O", 0.3211, 0.1204, 0.9601], ["Zr", 0.097, 0.6658, 0.6991], ["O", 0.4682, 0.9971, 0.6695], ["O", 0.0728, 0.6529, 0.7506], ["O", 0.3669, 0.0556, 0.7321], ["Be", 0.9767, 0.914, 0.824], ["O", 0.1537, 0.3649, 0.9611], ["Zr", 0.1286, 0.0045, 0.9349], ["O", 0.4666, 0.9591, 0.9583], ["O", 0.9863, 0.9924, 0.9622], ["O", 0.568, 0.4679, 0.8079], ["O", 0.3382, 0.1764, 0.6661], ["Zr", 0.2585, 0.3799, 0.7112], ["Zr", 0.1887, 0.0649, 0.748], ["Be", 0.3315, 0.6626, 0.7256], ["Zr", 0.0709, 0.4616, 0.7586], ["O", 0.8561, 0.1405, 0.8837], ["Zr", 0.7903, 0.0421, 0.9293], ["Be", 0.4837, 0.6725, 0.6798], ["O", 0.6313, 0.3155, 0.9583], ["Be", 0.3561, 0.8358, 0.6787], ["O", 0.1789, 0.3046, 0.6697], ["O", 0.078, 0.0733, 0.8137], ["O", 0.452, 0.3757, 0.7197], ["O", 0.5757, 0.9418, 0.8267], ["O", 0.4534, 0.7757, 0.9105], ["Be", 0.7935, 0.7777, 0.7721], ["O", 0.6378, 0.7901, 0.6702], ["O", 0.6486, 0.1062, 0.9123], ["O", 0.3099, 0.8289, 0.803], ["O", 0.644, 0.1814, 0.7171], ["O", 0.1591, 0.6445, 0.9017], ["Zr", 0.4745, 0.1571, 0.6933], ["Be", 0.186, 0.341, 0.928], ["Be", 0.9378, 0.0543, 0.8768], ["O", 0.4698, 0.5188, 0.6706], ["Zr", 0.6993, 0.8435, 0.8285], ["O", 0.2634, 0.1162, 0.8564], ["O", 0.9911, 0.0335, 0.7547], ["O", 0.32, 0.0329, 0.9066], ["O", 0.8686, 0.9011, 0.7049], ["O", 0.6468, 0.7807, 0.7691], ["O", 0.1928, 0.17, 0.7116], ["O", 0.0509, 0.8414, 0.8997], ["O", 0.3865, 0.6651, 0.9608], ["O", 0.7023, 0.4544, 0.7536], ["Be", 0.4798, 0.8172, 0.9459], ["O", 0.3119, 0.2066, 0.7762], ["O", 0.8764, 0.2012, 0.958], ["Be", 0.8004, 0.6076, 0.688], ["O", 0.3505, 0.6882, 0.7625], ["O", 0.0663, 0.0077, 0.6653], ["O", 0.656, 0.8832, 0.9564], ["O", 0.8291, 0.627, 0.9593], ["O", 0.6357, 0.6582, 0.9119], ["Be", 0.6643, 0.0835, 0.7373], ["Zr", 0.8237, 0.3349, 0.6952], ["Zr", 0.3549, 0.8892, 0.7581], ["O", 0.4518, 0.6265, 0.7177], ["Zr", 0.4924, 0.132, 0.9337], ["O", 0.8988, 0.9605, 0.9077], ["O", 0.8415, 0.5427, 0.8063], ["O", 0.0002, 0.5035, 0.6688], ["Zr", 0.3397, 0.2896, 0.8899], ["O", 0.7707, 0.0361, 0.7386], ["O", 0.6984, 0.2115, 0.8526], ["Be", 0.7234, 0.1553, 0.8811], ["O", 0.8947, 0.9324, 0.8522], ["O", 0.9952, 0.4917, 0.9569], ["O", 0.6524, 0.3295, 0.6705], ["Zr", 0.6517, 0.497, 0.9332], ["O", 0.3368, 0.4512, 0.9159], ["O", 0.7956, 0.0304, 0.7977], ["Be", 0.0139, 0.2799, 0.8778], ["O", 0.6927, 0.6204, 0.7078], ["Be", 0.2981, 0.68, 0.7975], ["Be", 0.1851, 0.1537, 0.6765], ["Zr", 0.0123, 0.1745, 0.7876], ["O", 0.3249, 0.7986, 0.715], ["O", 0.8514, 0.821, 0.803], ["O", 0.8308, 0.5856, 0.9041], ["Zr", 0.5011, 0.3678, 0.7664], ["O", 0.8741, 0.5552, 0.7081], ["O", 0.0658, 0.8311, 0.8339], ["O", 0.3343, 0.8319, 0.863], ["O", 0.2002, 0.8032, 0.6663], ["O", 0.0856, 0.1929, 0.8671], ["Be", 0.8802, 0.9994, 0.729], ["O", 0.5029, 0.501, 0.9606], ["O", 0.0589, 0.363, 0.9114], ["Zr", 0.8128, 0.7569, 0.885], ["O", 0.9305, 0.3056, 0.8002], ["O", 0.5189, 0.3183, 0.9082], ["O", 0.563, 0.9919, 0.7641], ["Be", 0.3974, 0.5412, 0.9449], ["O", 0.1247, 0.8193, 0.9574], ["O", 0.1783, 0.1936, 0.9201], ["O", 0.4293, 0.5052, 0.7693], ["O", 0.8656, 0.7271, 0.6663], ["O", 0.3902, 0.4205, 0.8569], ["Be", 0.0152, 0.3597, 0.9471], ["Be", 0.746, 0.7773, 0.6899], ["Be", 0.3216, 0.7474, 0.8931], ["O", 0.6522, 0.8191, 0.8722], ["Be", 0.5355, 0.5178, 0.7021], ["Be", 0.4923, 0.6579, 0.756], ["O", 0.1452, 0.8824, 0.7696]]}, "definitions": "The barrier for holes is the channel's valence edge less the insulator's, and that for electrons is the insulator's conduction edge less the channel's. By our own rule, the glass's valence edge passes over one filled level for every 20 anions, which in oxides usually puts it 0.2 to 0.7 eV under the highest, and with nitrogen can put it further. Its conduction edge passes over up to as many empty levels that are spread over fewer than ten atoms.", "run_times": ["r²SCAN and HSE06 on the channel's crystal (4 atoms): 11 s on 16 vCPUs (Intel Xeon).", "melt, quench and vibrations of the glass with PET-MAD, 6 runs (120 atoms): 2,564 to 3,360 s each on 4 vCPUs (AMD EPYC).", "r²SCAN relaxation of the glass in the DFT code, 6 runs (120 atoms): 174 to 343 s each on 16 vCPUs (AMD EPYC, Intel Xeon).", "levels of the glass in the DFT code, once with HSE06 and twice with dielectric-dependent PBE0, 6 runs (120 atoms): 174 to 747 s each on 16 vCPUs (AMD EPYC, Intel Xeon).", "melt and quench of the insulator on the channel with PET-MAD, 10 runs (304 atoms): 1,406 to 2,972 s each on 16 vCPUs (AMD EPYC).", "r²SCAN relaxation of the stack in the DFT code, 10 runs (394 atoms): 328 to 767 s each on 16 vCPUs (AMD EPYC, Intel Xeon)."]}